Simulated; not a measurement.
{"formula": "C2H20CuLi2N6O22P6", "space_group": "P-1", "property": "magnetic ordering temperature, exchange couplings and magnons", "method": {"name": "r²SCAN+U+rVV10 (U = 3 eV on Cu) fit to collinear orders' energies, with a classical Monte Carlo", "program": "The DFT code and UppASD 6.0.2", "known_error": "Our tests had too few crystals with such spins to give its error."}, "notes": ["These values belong to the calculated collinear order, which may well not be the real one, and another order would have others.", "The couplings are from the energies of collinear orders, with the relaxed crystal held. 12 runs were made, in cells of up to 118 atoms. The k-meshes have 8 to 12 points.", "The remaining notes are on the crystal's structure and ground state.", "In our tests on ten oxides and oxychlorides of divalent Cu, the gap in r²SCAN with a U missed measured ones by 0.4 eV on average, and was from 1.0 too narrow to 0.4 too wide.", "r²SCAN+U+rVV10 can choose the wrong magnetic order, or give one to a crystal that really has none."], "caution": "Some of these results are doubtful; see the notes after them.", "values": {"curie_temperature_K": null}, "structure": {"cell": {"a": 7.352, "b": 9.262, "c": 9.325, "alpha": 85.75, "beta": 72.22, "gamma": 71.16}, "sites": [["Li", "2i", 0.3203, 0.4438, 0.3541], ["Cu", "1a", 0, 0, 0], ["C", "2i", 0.2558, 1.004, 0.4563], ["P", "2i", 0.0732, 0.4852, 0.7124], ["P", "2i", 0.1755, 0.7067, 0.1584], ["P", "2i", 0.2332, 0.676, 0.8442], ["O", "2i", 0.027, 0.3376, 0.7992], ["O", "2i", 0.0458, 0.8103, 0.8782], ["O", "2i", 0.1165, 0.8768, 0.1461], ["O", "2i", 0.1219, 0.3916, 0.2768], ["O", "2i", 0.1792, 0.5258, 0.8236], ["O", "2i", 0.2217, 0.4317, 0.5637], ["O", "2i", 0.2979, 0.6269, 0.9954], ["O", "2i", 0.2992, 0.6393, 0.2607], ["O", "2i", 0.3151, 0.0121, 0.8672], ["O", "2i", 0.3851, 0.2281, 0.0095], ["O", "2i", 0.4127, 0.6851, 0.721], ["N", "2i", 0.2074, 0.0665, 0.3342], ["N", "2i", 0.2629, 0.0918, 0.56], ["N", "2i", 0.2989, 0.8543, 0.474], ["H", "2i", 0.1555, 0.1816, 0.3279], ["H", "2i", 0.1783, 0.0038, 0.2644], ["H", "2i", 0.2425, 0.2045, 0.5438], ["H", "2i", 0.2933, 0.0483, 0.6566], ["H", "2i", 0.2984, 0.7855, 0.3944], ["H", "2i", 0.2785, 0.2858, 0.0958], ["H", "2i", 0.3273, 0.0975, 0.9164], ["H", "2i", 0.3464, 0.8042, 0.5626], ["H", "2i", 0.4183, 0.9239, 0.888], ["H", "2i", 0.4202, 0.3048, 0.9406]], "relaxed_in": "r²SCAN+U+rVV10 (U = 3 eV on Cu)", "starting_structure": "a measured one from the Crystallography Open Database"}, "ground_state": {"method": "r²SCAN+U+rVV10", "program": "dft", "energy_above_hull_meV_per_atom": 35, "magnetic_order": "ferromagnetic", "kind_of_order_is_decided_in_this_method": false}, "notes_on_the_results": {"notes": ["The fit is too poor for any of the figures below to be given as a value. Such a misfit comes from couplings of more than two spins, from orbitals that are filled differently in different orders, or from longer couplings than could be fitted.", "They are fitted to E = −Σ J e·e over pairs of unit vectors, so a positive J favours parallel spins. There are 3 couplings, out to 9.3 Å, which take in those of longer bonds. Of the couplings, 2 are too small to tell from none, and taken as none. The fit misses the energies by 0.00 meV per spin, where those energies span 0.00 meV per spin. The spins are Cu 1.0 μB, by the orders' net moments.", "No coupling reaches 0.01 meV, so its spins are as good as free, and there are no values.", "The remaining notes are on the crystal's structure and ground state.", "The lowest calculated mixture of competing phases rests on the fitted energy of Cu, with which that metal's compounds are usually off by 0.1 eV for each of its atoms, and seldom by over 0.3. Alloys and other metal-rich compounds of Cu are left out in r²SCAN+U+rVV10, and one of them might lower the mixture.", "The magnetic order is undecided, since the lowest states are too close to rank with confidence. The spins lie 7.4 Å or more apart and hardly couple, so they would be paramagnetic at all but the lowest temperatures."]}, "run_times": {"this_property": ["r²SCAN+U+rVV10 single point, 12 runs (118 atoms, spin-polarised): from 26 s (8 k-points) to 53 s (12 k-points) on 16 vCPUs (AMD EPYC), summing to 7.7 min."]}}